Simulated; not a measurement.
{"material": "amorphous SiO₂/largely crystalline HfO₂ with an oxide layer of 75% Zr and 25% Ge", "family": "dipole layers between amorphous silica and largely crystalline hafnia", "design": {"dopant": "Zr", "codopant": "Ge", "share": 25}, "added_cations_1e14_per_cm2": {"Ge": 1.81, "Zr": 5.44}, "method": "Learned potentials made this structure. NEP89 quenched the two films, and PET-MAD relaxed them, and then, with every mass set to 25 u, melted the middle of the stack at 5000 K, held it at 3200 K for 4.5 ps, cooled it to 1400 K in 9 ps and then to 100 K, and relaxed it. r²SCAN at 500 eV (PAW, Γ point, dipole correction) then relaxed it for up to 12 steps, towards 0.12 eV/Å. Atoms tagged 0 stayed where the potentials put them, and those tagged 2 moved as one body. The undoped stacks' and crystalline oxides' values were calculated beforehand in the DFT code, with the same PAW files. A threshold shift is the vacuum step of a blank, which is the same stack with a layer of HfO₂, less this stack's.", "check_against_measurements": "This method missed its check: for six elements, differences between mean shifts were 0.32 V off, where 0.25 was allowed and predicting no change gives 0.44. That supports a large change's direction, and not its size. The other quantities are unchecked. No measured shift was compared for Ge. No measured shift was compared for Zr.", "limits": "There is no silicon channel, gate metal or fixed charge, and the layer was put at the interface by hand. The potentials have no explicit long-range electrostatics. PET-MAD's energies favour large dipoles more than r²SCAN's do, so it probably exaggerates differences between layers. The slab's free faces can set its gap. The melt's height is fixed by an assumed volume for each oxide, which the added thickness mostly repeats.", "note": "This is one small glass. Its step scatters from glass to glass by 0.6 to 1.2 V, depending on the layer, so only the mean of many is a prediction. A state's shares are as the DFT code divides it among the atoms, and another division would give other shares.", "zero_of_the_shifts": "The blank only adds HfO₂ to HfO₂, which should shift nothing, yet its vacuum step lies 0.26 ± 0.05 V from that of the stack with no layer, for an unknown cause. So the zero of these shifts is unsure by about that much, and those from the blank were mostly more negative than the measured ones. This layer's mean shift is negative from the blank and positive from the stack with no layer, so the calculation doesn't show which way it moves a threshold.", "threshold_shift_of_all_cells_V": {"mean": -0.097, "standard_error": 0.07, "cells": 127, "mean_from_the_stack_with_no_layer": 0.168}, "r2SCAN": {"vacuum_step_hafnia_less_silica_eV": -2.077, "slab_gap_eV": 4.173, "highest_filled_state_shares": {"O": 0.95, "Si": 0.03, "Hf": 0.01, "Zr": 0.0, "Ge": 0.0}, "lowest_empty_state_shares": {"O": 0.39, "Si": 0.0, "Hf": 0.61, "Zr": 0.0, "Ge": 0.0}, "threshold_shift_V": 0.584, "largest_force_left_eV_per_angstrom": 0.157, "dopants": {"Ge": {"effective_coordination_number": 3.96, "oxygen_bond_angstrom": 1.752, "share_of_its_oxygens_on_Si": 0.12, "share_of_its_oxygens_on_Hf": 0.38}, "Zr": {"effective_coordination_number": 5.09, "oxygen_bond_angstrom": 2.059, "share_of_its_oxygens_on_Si": 0.12, "share_of_its_oxygens_on_Hf": 0.65}}, "Si_O_Si_bridges": 45, "oxygens_on_one_Si": 6, "O_O_bonds": 0}, "HSE06_on_that_structure": {"vacuum_step_hafnia_less_silica_eV": -2.225, "slab_gap_eV": 5.272}, "structure_from_the_learned_potentials": {"cell_angstrom": [10.5, 10.5, 30.0], "elements": "O Si Si O O Si Si O O Si O O Si O O O O O Si O O O O O O O O O Si O O Si O O O Si Si O O O Si O O O Si O O Si O O Si Si Si O Si O O O O Si O O Si Si Si O Si Si O O O O Hf Hf O Hf Hf O O O Hf Hf O O O O O O O O O O Hf O O O Hf Hf Hf O O O O O O Hf O Hf O O O O O O O O O Hf Hf Hf O O O Hf O O O Hf O O Hf Hf Hf O O Hf O O Hf O O Hf O Hf Zr O O O Zr O O Zr O O O O O O Ge O O Zr Ge O Zr O O Zr", "tags": "100010111110100100110000101010101110111100001000010111000110101000100110121112112212122212122221121221112221121211222221211111121211212222111122111111111111111111111111", "positions_angstrom": [[0.052, 10.399, 10.423], [2.773, 7.508, 6.377], [5.548, 6.995, 7.181], [3.584, 1.217, 8.122], [2.665, 1.867, 10.389], [3.217, 6.475, 8.888], [0.034, 4.966, 10.833], [2.612, 3.037, 12.677], [4.03, 10.167, 10.454], [4.333, 10.062, 12.098], [8.315, 2.525, 9.482], [2.497, 7.604, 7.977], [2.21, 1.547, 13.205], [8.548, 8.969, 6.219], [0.393, 4.509, 6.956], [8.086, 10.019, 12.614], [6.854, 7.806, 7.693], [10.115, 5.268, 9.319], [3.911, 1.104, 9.695], [4.299, 8.679, 12.959], [9.142, 8.653, 8.79], [6.147, 5.694, 6.42], [2.276, 0.732, 5.99], [8.913, 0.657, 7.756], [1.268, 3.967, 10.702], [10.33, 0.14, 5.612], [0.927, 0.81, 12.568], [8.212, 4.478, 7.663], [0.703, 9.892, 11.847], [4.796, 1.503, 5.84], [9.232, 4.205, 11.46], [2.027, 4.667, 6.91], [2.924, 6.761, 10.446], [0.753, 6.77, 19.455], [5.237, 2.005, 10.019], [0.05, 9.358, 9.21], [5.378, 3.622, 9.861], [3.446, 0.578, 12.969], [5.777, 0.236, 12.173], [10.331, 8.76, 12.548], [6.69, 4.342, 7.12], [7.545, 0.778, 5.496], [4.416, 7.71, 6.225], [2.776, 3.269, 6.5], [7.269, 0.5, 11.682], [5.593, 3.934, 8.263], [2.401, 5.958, 5.942], [9.656, 5.201, 7.771], [9.346, 6.672, 7.16], [7.723, 2.049, 11.962], [8.824, 0.057, 6.224], [2.672, 3.332, 11.07], [1.563, 7.466, 10.988], [0.732, 7.998, 9.742], [1.202, 10.078, 6.317], [2.55, 5.073, 8.398], [4.798, 6.534, 8.542], [0.613, 6.273, 11.627], [3.993, 4.16, 10.554], [6.364, 1.635, 6.253], [6.669, 4.139, 10.693], [6.475, 1.238, 7.835], [8.028, 3.252, 10.924], [3.366, 1.736, 6.607], [7.773, 1.135, 8.819], [0.888, 9.844, 7.908], [3.722, 8.221, 14.434], [8.456, 7.984, 7.485], [6.737, 3.186, 6.008], [2.023, 8.894, 11.687], [7.461, 0.174, 10.082], [1.851, 8.677, 5.724], [4.746, 8.483, 20.257], [4.652, 2.114, 24.078], [7.958, 4.385, 18.703], [8.103, 3.172, 20.408], [8.959, 8.886, 13.907], [2.901, 0.966, 24.502], [9.794, 1.924, 20.776], [10.227, 8.172, 16.4], [2.899, 10.032, 22.975], [6.404, 10.03, 22.973], [1.048, 1.452, 19.158], [4.651, 3.367, 22.496], [3.088, 7.308, 20.325], [6.404, 8.658, 24.443], [9.902, 8.657, 24.454], [8.162, 8.619, 22.492], [3.147, 2.059, 20.266], [2.899, 6.219, 24.504], [6.37, 9.792, 20.848], [4.652, 0.643, 22.687], [9.899, 4.777, 22.979], [8.151, 5.895, 22.684], [6.402, 0.966, 24.501], [5.288, 2.366, 18.502], [6.424, 0.689, 19.211], [4.651, 7.365, 24.075], [1.328, 8.451, 20.323], [1.143, 8.619, 22.492], [8.154, 3.369, 22.494], [8.528, 6.809, 19.45], [4.857, 8.577, 15.568], [7.988, 9.683, 18.896], [1.15, 0.646, 22.686], [2.898, 4.778, 22.982], [4.65, 5.892, 22.688], [1.145, 3.012, 20.439], [6.374, 2.025, 20.741], [6.403, 3.407, 24.449], [4.698, 10.06, 18.864], [8.153, 0.646, 22.683], [3.607, 6.593, 14.449], [7.644, 9.406, 15.466], [1.15, 3.368, 22.499], [2.897, 8.658, 24.443], [6.401, 6.217, 24.502], [8.153, 2.113, 24.077], [6.401, 4.779, 22.978], [7.993, 8.409, 20.44], [4.652, 8.618, 22.492], [6.312, 7.219, 20.633], [2.942, 6.455, 17.347], [4.749, 3.363, 20.339], [9.945, 9.455, 20.704], [6.58, 0.463, 17.099], [9.858, 4.445, 20.774], [8.153, 7.365, 24.074], [2.896, 9.797, 20.791], [9.897, 3.405, 24.453], [8.479, 0.653, 16.092], [9.754, 0.528, 19.276], [1.148, 7.366, 24.076], [2.825, 4.459, 20.88], [9.898, 6.213, 24.504], [9.902, 10.027, 22.977], [9.901, 0.962, 24.504], [1.149, 5.894, 22.688], [2.844, 0.501, 19.013], [4.742, 2.203, 15.465], [2.781, 3.773, 16.416], [6.23, 8.864, 16.859], [2.901, 3.408, 24.454], [1.15, 2.112, 24.081], [2.619, 5.696, 19.148], [1.132, 4.245, 18.838], [5.419, 7.679, 18.4], [10.01, 10.362, 14.877], [9.849, 5.374, 18.798], [4.619, 5.011, 19.106], [8.175, 1.759, 18.849], [6.154, 2.851, 16.672], [10.049, 0.493, 17.282], [7.853, 2.455, 15.746], [2.713, 0.755, 17.008], [1.444, 9.45, 18.572], [9.753, 5.511, 16.832], [7.447, 7.161, 17.02], [3.067, 2.123, 15.961], [2.342, 8.936, 14.971], [8.692, 6.974, 14.439], [3.846, 5.416, 16.03], [8.98, 6.893, 16.142], [1.866, 1.673, 14.778], [6.513, 5.938, 18.928], [5.701, 4.826, 16.632], [6.488, 4.573, 20.811], [0.961, 9.684, 16.226]]}, "structure_after_r2SCAN": {"cell_angstrom": [10.5, 10.5, 30.0], "elements": "O Si Si O O Si Si O O Si O O Si O O O O O Si O O O O O O O O O Si O O Si O O O Si Si O O O Si O O O Si O O Si O O Si Si Si O Si O O O O Si O O Si Si Si O Si Si O O O O Hf Hf O Hf Hf O O O Hf Hf O O O O O O O O O O Hf O O O Hf Hf Hf O O O O O O Hf O Hf O O O O O O O O O Hf Hf Hf O O O Hf O O O Hf O O Hf Hf Hf O O Hf O O Hf O O Hf O Hf Zr O O O Zr O O Zr O O O O O O Ge O O Zr Ge O Zr O O Zr", "tags": "100010111110100100110000101010101110111100001000010111000110101000100110121112112212122212122221121221112221121211222221211111121211212222111122111111111111111111111111", "positions_angstrom": [[0.001, 10.29, 10.535], [2.773, 7.508, 6.377], [5.548, 6.995, 7.181], [3.584, 1.217, 8.122], [2.69, 2.029, 10.376], [3.217, 6.475, 8.888], [0.034, 5.022, 10.838], [2.63, 3.244, 12.702], [3.991, 10.315, 10.602], [4.409, 10.326, 12.217], [8.36, 2.502, 9.476], [2.497, 7.604, 7.977], [2.265, 1.756, 13.233], [8.548, 8.969, 6.219], [0.393, 4.509, 6.956], [8.034, 9.766, 12.464], [6.854, 7.806, 7.693], [10.115, 5.268, 9.319], [3.897, 1.187, 9.709], [4.308, 9.006, 13.152], [9.142, 8.653, 8.79], [6.147, 5.694, 6.42], [2.276, 0.732, 5.99], [8.913, 0.657, 7.756], [1.353, 4.14, 10.711], [10.33, 0.14, 5.612], [1.097, 0.972, 12.474], [8.212, 4.478, 7.663], [0.744, 9.969, 11.98], [4.796, 1.503, 5.84], [9.298, 4.175, 11.479], [2.027, 4.667, 6.91], [2.91, 6.755, 10.449], [0.979, 7.539, 19.867], [5.255, 2.033, 10.009], [0.05, 9.358, 9.21], [5.439, 3.641, 9.873], [3.594, 0.909, 13.082], [5.87, 0.448, 12.224], [10.521, 9.194, 13.167], [6.69, 4.342, 7.12], [7.545, 0.778, 5.496], [4.416, 7.71, 6.225], [2.776, 3.269, 6.5], [7.352, 0.449, 11.647], [5.593, 3.934, 8.263], [2.401, 5.958, 5.942], [9.656, 5.201, 7.771], [9.346, 6.672, 7.16], [7.952, 1.943, 11.957], [8.824, 0.057, 6.224], [2.733, 3.48, 11.082], [1.551, 7.476, 10.97], [0.76, 7.997, 9.698], [1.202, 10.078, 6.317], [2.55, 5.073, 8.398], [4.798, 6.534, 8.542], [0.525, 6.367, 11.635], [4.093, 4.246, 10.583], [6.364, 1.635, 6.253], [6.747, 4.065, 10.733], [6.475, 1.238, 7.835], [8.121, 3.197, 10.939], [3.366, 1.736, 6.607], [7.773, 1.135, 8.819], [0.888, 9.844, 7.908], [3.683, 8.683, 14.641], [8.456, 7.984, 7.485], [6.737, 3.186, 6.008], [1.94, 8.858, 11.744], [7.439, 0.149, 10.048], [1.851, 8.677, 5.724], [4.916, 9.296, 20.666], [4.844, 2.84, 24.484], [8.18, 5.181, 19.191], [8.322, 3.86, 20.775], [8.856, 9.321, 14.151], [3.093, 1.692, 24.909], [10.026, 2.628, 21.085], [10.192, 8.934, 16.436], [3.091, 10.758, 23.381], [6.596, 10.756, 23.38], [1.21, 2.39, 19.32], [4.844, 4.093, 22.903], [3.295, 8.093, 20.694], [6.596, 9.383, 24.85], [10.094, 9.382, 24.861], [8.355, 9.345, 22.898], [3.294, 2.782, 20.6], [3.092, 6.944, 24.91], [6.573, 10.571, 21.224], [4.844, 1.368, 23.094], [10.091, 5.502, 23.386], [8.343, 6.621, 23.09], [6.595, 1.691, 24.908], [5.429, 3.045, 18.79], [6.622, 1.39, 19.528], [4.843, 8.091, 24.481], [1.488, 9.193, 20.808], [1.336, 9.345, 22.898], [8.346, 4.095, 22.901], [8.739, 7.61, 19.882], [4.834, 8.935, 15.803], [8.249, 10.451, 19.289], [1.343, 1.372, 23.092], [3.09, 5.504, 23.388], [4.842, 6.618, 23.095], [1.34, 3.774, 20.792], [6.55, 2.771, 21.05], [6.595, 4.133, 24.856], [4.777, 10.864, 19.307], [8.346, 1.372, 23.089], [3.363, 7.091, 14.633], [7.57, 9.977, 15.668], [1.343, 4.093, 22.905], [3.09, 9.384, 24.849], [6.594, 6.943, 24.908], [8.346, 2.838, 24.483], [6.594, 5.505, 23.385], [8.218, 9.225, 20.843], [4.845, 9.343, 22.898], [6.512, 8.016, 21.087], [3.023, 6.903, 17.64], [4.929, 4.058, 20.689], [10.105, 10.239, 21.175], [6.616, 0.93, 17.456], [10.072, 5.176, 21.182], [8.345, 8.091, 24.481], [3.052, 10.56, 21.204], [10.089, 4.131, 24.859], [8.447, 1.21, 16.384], [10.033, 1.231, 19.526], [1.34, 8.092, 24.482], [3.052, 5.198, 21.264], [10.09, 6.939, 24.91], [10.094, 10.753, 23.383], [10.094, 1.688, 24.91], [1.341, 6.619, 23.094], [2.893, 1.22, 19.338], [4.631, 2.391, 15.712], [2.54, 4.135, 16.33], [6.213, 9.361, 17.078], [3.094, 4.133, 24.86], [1.343, 2.838, 24.487], [2.867, 6.465, 19.543], [1.36, 5.055, 19.237], [5.561, 8.434, 18.844], [9.789, 11.096, 14.944], [10.065, 6.165, 19.241], [4.87, 5.696, 19.435], [8.368, 2.472, 19.184], [5.983, 3.315, 16.816], [10.124, 1.116, 17.462], [7.74, 2.97, 16.006], [2.564, 1.228, 17.249], [1.351, 10.35, 19.213], [9.966, 6.31, 17.271], [7.528, 7.78, 17.393], [2.942, 2.481, 16.072], [2.38, 9.547, 15.106], [8.637, 7.448, 14.8], [3.58, 5.846, 16.139], [9.055, 7.534, 16.476], [1.842, 1.85, 14.821], [6.726, 6.709, 19.519], [5.401, 5.159, 16.476], [6.658, 5.31, 21.236], [0.889, 10.486, 16.08]]}, "run_times": ["melt and quench of 2 cells with the learned potential PET-MAD, 64 runs (168 atoms): 2,061 to 4,903 s each on 4 vCPUs (AMD EPYC, Intel Xeon).", "r²SCAN relaxation, 128 runs (168 atoms): 101 to 600 s each on 16 vCPUs (AMD EPYC, Intel Xeon).", "HSE06 single point, 4 runs (168 atoms): 434 to 776 s each on 16 vCPUs (AMD EPYC, Intel Xeon)."]}